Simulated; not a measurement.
{"series": "Responses to fields and strains: ZrO2 with 1 Si on cation sites and 1 X on cation sites, in a cell of 32 formula units, stress-free", "what_changes": "the element X", "about": "These values are gathered from the members' own records, and the series may have further members that aren't given here. A pair of members is compared in the methods that have both. The methods disagree on it if two put it in opposite orders, each by more than any stated margin, and it's otherwise too close to tell if one is within that margin. Signs are counted likewise. A percentage is null where the mean size is within the margin. Agreement between methods doesn't show that they're right.", "quantities": [{"quantity": "the polar phase's mean static permittivity", "methods_and_checks": ["DFT, for one domain at 0 K, from structures that the learned potential PET-MAD proposed. Each functional has its own relaxations. Against measurements, the static permittivity of stress-free cells in r²SCAN+rVV10 had errors of −31 to +145% (8 values) in HfO2 and its alloys and −11 to +27% (6 values) in ZrO2 and its alloys."], "members": [{"member": "Ce", "r²SCAN+rVV10": 28.4, "r²SCAN": 27.7, "PBEsol": 27.9, "LDA": 26.0, "HSE06": 26.5}, {"member": "Ti", "note": "In every method the polar cell lies 32 to 40% of the way from the pure phase to the tetragonal phase, so its piezoelectric constants can be far from an undistorted one's. The polar phase's ions don't respond linearly to fields of ±1 MV/cm in r²SCAN+rVV10, so its linear values may hold only for much smaller ones.", "r²SCAN+rVV10": 43.2, "r²SCAN": 39.9, "PBEsol": 36.8, "LDA": 42.7, "HSE06": 35.0}, {"member": "Sn", "r²SCAN+rVV10": 26.3, "r²SCAN": 27.0, "PBEsol": 28.1, "LDA": 25.8, "HSE06": 25.9}], "agreement": {"margin": 0.4, "all methods": {"on_each_member's_sign": {"agree": 3, "disagree": 0}, "on_each_pair's_order": {"agree": 2, "disagree": 0, "too_close_to_tell": 1}}, "r²SCAN against r²SCAN+rVV10": {"on_each_member's_sign": {"agree": 3, "disagree": 0}, "on_each_pair's_order": {"agree": 3, "disagree": 0}, "mean_difference": -1.1, "mean_absolute_difference_as_percent_of_the_mean_size": 4.8, "mean_absolute_difference_in_changes_between_members_as_percent_of_their_mean_size": 23.7}, "PBEsol against r²SCAN+rVV10": {"on_each_member's_sign": {"agree": 3, "disagree": 0}, "on_each_pair's_order": {"agree": 2, "disagree": 0, "too_close_to_tell": 1}, "mean_difference": -1.7, "mean_absolute_difference_as_percent_of_the_mean_size": 8.9, "mean_absolute_difference_in_changes_between_members_as_percent_of_their_mean_size": 48.5}, "LDA against r²SCAN+rVV10": {"on_each_member's_sign": {"agree": 3, "disagree": 0}, "on_each_pair's_order": {"agree": 2, "disagree": 0, "too_close_to_tell": 1}, "mean_difference": -1.13, "mean_absolute_difference_as_percent_of_the_mean_size": 3.5, "mean_absolute_difference_in_changes_between_members_as_percent_of_their_mean_size": 11.2}, "HSE06 against r²SCAN+rVV10": {"on_each_member's_sign": {"agree": 3, "disagree": 0}, "on_each_pair's_order": {"agree": 3, "disagree": 0}, "mean_difference": -3.5, "mean_absolute_difference_as_percent_of_the_mean_size": 10.7, "mean_absolute_difference_in_changes_between_members_as_percent_of_their_mean_size": 46.2}}}, {"quantity": "the polar phase's e33, in C/m²", "methods_and_checks": ["DFT, for one domain at 0 K, from structures that the learned potential PET-MAD proposed. Each functional has its own relaxations. Signs are for an axis along the polarisation, as counted from the fluorite structure. This quantity wasn't checked against measurements in HfO2 or ZrO2."], "members": [{"member": "Ce", "r²SCAN+rVV10": -1.88, "r²SCAN": -1.74, "PBEsol": -1.72, "LDA": -1.96, "HSE06": -1.62}, {"member": "Ti", "note": "In every method the polar cell lies 32 to 40% of the way from the pure phase to the tetragonal phase, so its piezoelectric constants can be far from an undistorted one's. The polar phase's ions don't respond linearly to fields of ±1 MV/cm in r²SCAN+rVV10, so its linear values may hold only for much smaller ones.", "r²SCAN+rVV10": -2.39, "r²SCAN": -1.82, "PBEsol": -2.16, "LDA": -3.49, "HSE06": -1.67}, {"member": "Sn", "r²SCAN+rVV10": -2.15, "r²SCAN": -1.94, "PBEsol": -1.93, "LDA": -2.09, "HSE06": -1.85}], "agreement": {"margin": 0.015, "all methods": {"on_each_member's_sign": {"agree": 3, "disagree": 0}, "on_each_pair's_order": {"agree": 2, "disagree": 1}}, "r²SCAN against r²SCAN+rVV10": {"on_each_member's_sign": {"agree": 3, "disagree": 0}, "on_each_pair's_order": {"agree": 2, "disagree": 1}, "mean_difference": 0.307, "mean_absolute_difference_as_percent_of_the_mean_size": 14.3, "mean_absolute_difference_in_changes_between_members_as_percent_of_their_mean_size": 84.3}, "PBEsol against r²SCAN+rVV10": {"on_each_member's_sign": {"agree": 3, "disagree": 0}, "on_each_pair's_order": {"agree": 3, "disagree": 0}, "mean_difference": 0.203, "mean_absolute_difference_as_percent_of_the_mean_size": 9.5, "mean_absolute_difference_in_changes_between_members_as_percent_of_their_mean_size": 13.7}, "LDA against r²SCAN+rVV10": {"on_each_member's_sign": {"agree": 3, "disagree": 0}, "on_each_pair's_order": {"agree": 3, "disagree": 0}, "mean_difference": -0.373, "mean_absolute_difference_as_percent_of_the_mean_size": 19.3, "mean_absolute_difference_in_changes_between_members_as_percent_of_their_mean_size": 227.5}, "HSE06 against r²SCAN+rVV10": {"on_each_member's_sign": {"agree": 3, "disagree": 0}, "on_each_pair's_order": {"agree": 2, "disagree": 1}, "mean_difference": 0.427, "mean_absolute_difference_as_percent_of_the_mean_size": 19.9, "mean_absolute_difference_in_changes_between_members_as_percent_of_their_mean_size": 90.2}}}, {"quantity": "the polar phase's d33 with its plane clamped, in pm/V", "methods_and_checks": ["DFT, for one domain at 0 K, from structures that the learned potential PET-MAD proposed. Each functional has its own relaxations. Signs are for an axis along the polarisation, as counted from the fluorite structure. This quantity wasn't checked against measurements in HfO2 or ZrO2."], "members": [{"member": "Ce", "note": "Its own record lists a doubt. The polar phase's softest strain has a modulus of 42 GPa in r²SCAN+rVV10, 61 GPa in r²SCAN, 68 GPa in PBEsol, 79 GPa in LDA and 59 GPa in HSE06, so the constants d that involve it are uncertain.", "r²SCAN+rVV10": -5.27, "r²SCAN": -4.74, "PBEsol": -4.78, "LDA": -5.26, "HSE06": -4.24}, {"member": "Ti", "note": "In every method the polar cell lies 32 to 40% of the way from the pure phase to the tetragonal phase, so its piezoelectric constants can be far from an undistorted one's. The polar phase's ions don't respond linearly to fields of ±1 MV/cm in r²SCAN+rVV10, so its linear values may hold only for much smaller ones.", "r²SCAN+rVV10": -5.95, "r²SCAN": -4.59, "PBEsol": -5.62, "LDA": -8.86, "HSE06": -4.17}, {"member": "Sn", "r²SCAN+rVV10": -6.02, "r²SCAN": -5.38, "PBEsol": -5.47, "LDA": -5.65, "HSE06": -4.96}], "agreement": {"margin": 0.05, "all methods": {"on_each_member's_sign": {"agree": 3, "disagree": 0}, "on_each_pair's_order": {"agree": 1, "disagree": 2}}, "r²SCAN against r²SCAN+rVV10": {"on_each_member's_sign": {"agree": 3, "disagree": 0}, "on_each_pair's_order": {"agree": 2, "disagree": 1}, "mean_difference": 0.843, "mean_absolute_difference_as_percent_of_the_mean_size": 14.7, "mean_absolute_difference_in_changes_between_members_as_percent_of_their_mean_size": 110.7}, "PBEsol against r²SCAN+rVV10": {"on_each_member's_sign": {"agree": 3, "disagree": 0}, "on_each_pair's_order": {"agree": 2, "disagree": 1}, "mean_difference": 0.457, "mean_absolute_difference_as_percent_of_the_mean_size": 7.9, "mean_absolute_difference_in_changes_between_members_as_percent_of_their_mean_size": 29.3}, "LDA against r²SCAN+rVV10": {"on_each_member's_sign": {"agree": 3, "disagree": 0}, "on_each_pair's_order": {"agree": 2, "disagree": 1}, "mean_difference": -0.843, "mean_absolute_difference_as_percent_of_the_mean_size": 19.1, "mean_absolute_difference_in_changes_between_members_as_percent_of_their_mean_size": 437.3}, "HSE06 against r²SCAN+rVV10": {"on_each_member's_sign": {"agree": 3, "disagree": 0}, "on_each_pair's_order": {"agree": 2, "disagree": 1}, "mean_difference": 1.29, "mean_absolute_difference_as_percent_of_the_mean_size": 22.4, "mean_absolute_difference_in_changes_between_members_as_percent_of_their_mean_size": 100.0}}}, {"quantity": "the tetragonal phase's mean static permittivity", "methods_and_checks": ["DFT, for one domain at 0 K, from structures that the learned potential PET-MAD proposed. Each functional has its own relaxations. Against measurements, the static permittivity of stress-free cells in r²SCAN+rVV10 had errors of −31 to +145% (8 values) in HfO2 and its alloys and −11 to +27% (6 values) in ZrO2 and its alloys."], "members": [{"member": "Ce", "r²SCAN+rVV10": 41.3, "r²SCAN": 48.1, "PBEsol": 42.8, "LDA": 33.0, "HSE06": 45.5}, {"member": "Ti", "r²SCAN+rVV10": 44.4, "r²SCAN": 49.4, "PBEsol": 48.0, "LDA": 38.0, "HSE06": 47.9}, {"member": "Sn", "r²SCAN+rVV10": 44.4, "r²SCAN": 51.0, "PBEsol": 46.6, "LDA": 36.4, "HSE06": 49.9}], "agreement": {"margin": 0.4, "all methods": {"on_each_member's_sign": {"agree": 3, "disagree": 0}, "on_each_pair's_order": {"agree": 2, "disagree": 1}}, "r²SCAN against r²SCAN+rVV10": {"on_each_member's_sign": {"agree": 3, "disagree": 0}, "on_each_pair's_order": {"agree": 2, "disagree": 0, "too_close_to_tell": 1}, "mean_difference": 6.13, "mean_absolute_difference_as_percent_of_the_mean_size": 14.1, "mean_absolute_difference_in_changes_between_members_as_percent_of_their_mean_size": 58.1}, "PBEsol against r²SCAN+rVV10": {"on_each_member's_sign": {"agree": 3, "disagree": 0}, "on_each_pair's_order": {"agree": 2, "disagree": 0, "too_close_to_tell": 1}, "mean_difference": 2.43, "mean_absolute_difference_as_percent_of_the_mean_size": 5.6, "mean_absolute_difference_in_changes_between_members_as_percent_of_their_mean_size": 67.7}, "LDA against r²SCAN+rVV10": {"on_each_member's_sign": {"agree": 3, "disagree": 0}, "on_each_pair's_order": {"agree": 2, "disagree": 0, "too_close_to_tell": 1}, "mean_difference": -7.57, "mean_absolute_difference_as_percent_of_the_mean_size": 17.4, "mean_absolute_difference_in_changes_between_members_as_percent_of_their_mean_size": 61.3}, "HSE06 against r²SCAN+rVV10": {"on_each_member's_sign": {"agree": 3, "disagree": 0}, "on_each_pair's_order": {"agree": 2, "disagree": 0, "too_close_to_tell": 1}, "mean_difference": 4.4, "mean_absolute_difference_as_percent_of_the_mean_size": 10.1, "mean_absolute_difference_in_changes_between_members_as_percent_of_their_mean_size": 64.5}}}, {"quantity": "the monoclinic phase's mean static permittivity", "methods_and_checks": ["DFT, for one domain at 0 K, from structures that the learned potential PET-MAD proposed. Each functional has its own relaxations. Against measurements, the static permittivity of stress-free cells in r²SCAN+rVV10 had errors of −31 to +145% (8 values) in HfO2 and its alloys and −11 to +27% (6 values) in ZrO2 and its alloys."], "members": [{"member": "Ce", "r²SCAN+rVV10": 19.5, "r²SCAN": 19.9, "PBEsol": 20.4, "LDA": 19.3, "HSE06": 19.2}, {"member": "Ti", "r²SCAN+rVV10": 20.1, "r²SCAN": 20.5, "PBEsol": 20.9, "LDA": 19.7, "HSE06": 19.7}, {"member": "Sn", "r²SCAN+rVV10": 19.1, "r²SCAN": 19.5, "PBEsol": 20.0, "LDA": 18.9, "HSE06": 18.8}], "agreement": {"margin": 0.2, "all methods": {"on_each_member's_sign": {"agree": 3, "disagree": 0}, "on_each_pair's_order": {"agree": 3, "disagree": 0}}, "r²SCAN against r²SCAN+rVV10": {"on_each_member's_sign": {"agree": 3, "disagree": 0}, "on_each_pair's_order": {"agree": 3, "disagree": 0}, "mean_difference": 0.4, "mean_absolute_difference_as_percent_of_the_mean_size": 2.0, "mean_absolute_difference_in_changes_between_members_as_percent_of_their_mean_size": 0.0}, "PBEsol against r²SCAN+rVV10": {"on_each_member's_sign": {"agree": 3, "disagree": 0}, "on_each_pair's_order": {"agree": 3, "disagree": 0}, "mean_difference": 0.867, "mean_absolute_difference_as_percent_of_the_mean_size": 4.4, "mean_absolute_difference_in_changes_between_members_as_percent_of_their_mean_size": 10.0}, "LDA against r²SCAN+rVV10": {"on_each_member's_sign": {"agree": 3, "disagree": 0}, "on_each_pair's_order": {"agree": 3, "disagree": 0}, "mean_difference": -0.267, "mean_absolute_difference_as_percent_of_the_mean_size": 1.4, "mean_absolute_difference_in_changes_between_members_as_percent_of_their_mean_size": 20.0}, "HSE06 against r²SCAN+rVV10": {"on_each_member's_sign": {"agree": 3, "disagree": 0}, "on_each_pair's_order": {"agree": 3, "disagree": 0}, "mean_difference": -0.333, "mean_absolute_difference_as_percent_of_the_mean_size": 1.7, "mean_absolute_difference_in_changes_between_members_as_percent_of_their_mean_size": 10.0}}}]}